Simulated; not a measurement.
{"property": "adsorption energy", "adsorbate": "SiMe4", "adsorbate_name": "tetramethylsilane", "adsorbate_formula": "C4H12Si", "surface": "a free sheet of graphene", "series": ["Adsorption of trimethylsilyl compounds, Me3SiX, on a free sheet of graphene, changing the group X", "Adsorption of the methylchlorosilanes on a free sheet of graphene, changing the number of Cl", "Adsorption of the methylsilanes on a free sheet of graphene, changing the number of methyl groups", "Adsorption of the compounds SiX4 on a free sheet of graphene, changing the ligands", "Adsorption of SiMe4 on layered materials, changing the material"], "definition": "The energy of the slab with one adsorbate, less those of the relaxed clean slab and the free adsorbate, so that a negative one means binding. It has no zero-point, thermal or spin–orbit term.", "method": "Plane-wave PAW DFT in our DFT code, with a dipole correction and Gaussian smearing of 0.2 eV, extrapolated to none. r²SCAN+rVV10 relaxed the slabs at a cutoff of 570 eV with a shifted 3×3 mesh. rev-vdW-DF2 and RPBE-D3 are self-consistent single points on those structures, at 510 eV. D3 is the dftd3 library's, with zero damping for RPBE. VASP 6.6.1 repeated the main single points at 600 eV, from two starts of the spins and with a free moment. Its slabs had real-space projectors, and each of their starts began with a rough run in RPBE. The free adsorbate is in a box, at Γ with 0.01 eV of smearing, relaxed from a conformer that the learned potential OrbMol chose. Our DFT code's cutoffs are the middle of a smooth edge, and its single points have its search for lower electronic states. The slab's runs have no spin.", "slab": "The sheet has the bulk crystal's lattice, and one atom is held so that it can't drift. Its cell has 50 C, and one adsorbate on one side, which is 0.77 per nm².", "search": "The learned potential PET-MAD with D3 and another learned potential proposed poses from 240 starts and 48 further moves. DFT took a few steps in 4 trials, and went on to relax 3. The search was for the whole molecule, and didn't look for its reactions, whose products may lie much lower. Starts were put in contact, so a barrier may lie between the gas and a structure here.", "known_errors": "Against 9 measured energies of hydrocarbons, N₂ and CO on graphite or graphene, r²SCAN+rVV10 passed our check. It missed them by 0.01 eV on average (3% of their mean), and changes between like cases by 0.02 eV (7%). The other methods' errors in the energies were 6% in rev-vdW-DF2 and 6% in RPBE-D3. None of those adsorbates had Si, so this case counts as unchecked. In 76 adsorptions of molecules on silicon and, less often, its oxide and nitride, mostly weak ones, the mean differences from our values corrected to CCSD(T) were 8% (0.05 eV) for r²SCAN+rVV10, 10% for rev-vdW-DF2, 12% for ωB97M-V, 15% for RPBE-D3 and 17% for HSE06-D3. In 70 random cases, two searches that were at least as thorough as this one differed by over 0.05 eV in five (by up to 1.2 eV, or about 50%), and in a sixth only one of them found a minimum with the molecule whole. So a lower structure is missed in a few per cent or more. In 25 cases, 1.3 to 2 times the area moved the energy by 0.02 eV on average (1%), and 0.19 at most. In 27 cases on nine crystalline faces, a slab half as thick again moved it by 0.01 eV on average (1%) and 0.08 at most, but on rutile TiO₂(110) the thickness moved it by up to 0.3 eV (12%).", "adsorption_energy_eV": {"r²SCAN+rVV10": -0.33, "rev-vdW-DF2": -0.33, "RPBE-D3": -0.36, "r²SCAN+rVV10 in VASP": -0.33}, "agreement": "The 3 functionals agree on the sign. They span 0.03 eV, or 9% of r²SCAN+rVV10's value.", "in_r²SCAN+rVV10": {"geometry": {"about": "A bond here is a distance within 0.4 Å of the sum of two covalent radii, or 0.3 Å with H.", "binding": "No atom of it is within bonding distance of the surface, and it has no ordinary hydrogen bond.", "pair_that_comes_nearest_to_a_bond_ang": {"adsorbate H to surface C": 2.78}, "height_of_its_lowest_C_over_the_outermost_C_ang": 3.66, "largest_move_in_the_slab_but_for_H_ang": {"C": 0.03}, "shortest_distance_to_its_periodic_images_ang": 7.42}, "parts_of_the_energy_eV": {"straining_the_slab": 0.0, "straining_the_adsorbate": 0.0, "joining_the_two_in_those_shapes": -0.33}, "rVV10's_term_within_the_whole_eV": -0.24, "bader_charges_e": {"net_on_the_adsorbate's_atoms": 0.0}, "dipole_of_the_free_adsorbate_debye": 0.0, "work_function_clean_and_covered_eV": [4.27, 4.3], "other_relaxed_structures": [{"binding": "No atom of it is within bonding distance of the surface, and it has no ordinary hydrogen bond.", "energy_from_the_same_zero_eV": -0.29}], "structure": {"about": "In Å, from the slab's nearest atom, with z along the outward normal.", "cell_ang": [[12.274, 0.0, 0.0], [-6.137, 10.629, 0.0], [0.0, 0.0, 21.0]], "adsorbate": ["Si -2.42 1.40 4.30", "C -2.41 1.40 6.18", "H -1.59 2.00 6.57", "H -2.30 0.38 6.57", "H -3.35 1.81 6.58", "C -0.82 0.67 3.67", "H -0.69 -0.36 4.00", "H -0.79 0.67 2.58", "H 0.05 1.24 4.02", "C -3.86 0.38 3.68", "H -3.79 -0.66 4.02", "H -3.88 0.36 2.59", "H -4.81 0.78 4.02", "C -2.59 3.16 3.68", "H -1.75 3.78 4.00", "H -3.51 3.63 4.05", "H -2.62 3.19 2.59"], "nearest_atoms_of_the_slab": ["C 0.00 0.00 0.00", "C 0.00 1.42 0.00", "C -4.91 0.00 0.01", "C -2.46 4.25 0.00", "C -3.68 -0.71 0.00", "C -3.68 3.54 0.01", "C -1.23 -0.71 0.00", "C -1.23 3.54 0.00", "C -4.91 1.42 0.01", "C -2.46 0.00 0.00", "C -3.68 2.13 0.01", "C -1.23 2.13 0.00", "C -2.46 1.42 0.00", "C 1.23 -0.71 0.01", "C 1.23 2.13 0.01", "C -2.46 5.67 0.01", "C -6.14 -0.71 0.01", "C -3.68 -2.12 0.01", "C -4.91 4.25 0.02", "C -1.23 -2.12 0.01", "C 0.00 4.25 0.01", "C -6.14 2.13 0.02"]}}, "orbital_levels_from_the_vacuum_eV": {"about": "An empty level within 1.2 eV of the vacuum is left out.", "r²SCAN+rVV10": {"free_adsorbate": {"highest_filled": -7.26}}}, "runs_below": "They are those on the slab with its adsorbate, and any that ran out of memory. The references' had like inputs, and are left out with their warnings. The first steps were stopped after six on purpose, which our DFT code can call a failure.", "run_times": ["relaxations with a learned potential, and not DFT (67 atoms): 31 s on one shared H100.", "search for poses with the learned potential PET-MAD-S 1.6.0 and D3 (67 atoms): 757 s on 16 vCPUs (Intel Xeon).", "r²SCAN+rVV10 first steps from several poses in our DFT code (67 atoms): 341 s on 8 vCPUs (AMD EPYC).", "r²SCAN+rVV10 single point in our DFT code, 3 runs (67 atoms): 98 to 147 s each on 8 vCPUs (AMD EPYC, Intel Xeon).", "rev-vdW-DF2 and RPBE single points in our DFT code (67 atoms): 50 s on 8 vCPUs (AMD EPYC)."]}